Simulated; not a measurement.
{"formula": "SrZn2GaAl", "space_group": "Imm2", "property": "Bader charges", "method": {"name": "r²SCAN, with Bader's analysis of the density", "program": "our DFT code", "known_error": "In our tests on over 100 crystals, our DFT code's and VASP's mean charges of an element differed by 0.01 e in the median, and by about 0.3 e at most, in perchlorates, where our DFT code's match a calculation with all the electrons."}, "notes": ["Sites are numbered by element in the order of the structure's list, and are given only where an element's atoms differ by 0.05 e or more.", "A Bader charge is not an oxidation state: in a salt it's usually smaller, and in an alloy it also counts how the atoms share the space.", "Our own script averages the atoms' charges, and gives any maximum of the density on a bond between two like atoms of a non-metal or metalloid to those atoms.", "Electrons between the atoms, as in an electride, count as an atom's unless the density has a maximum there."], "values": {"mean_charges_e": {"Sr": 1.35, "Zn": -0.52, "Ga": -1.14, "Al": 0.84}, "charges_of_unlike_sites_e": {"Zn1": -0.81, "Zn2": -0.23}, "mean_basin_volumes_Å3": {"Sr": 19.0, "Zn": 20.7, "Ga": 25.9, "Al": 15.0}}, "structure": {"cell": {"a": 4.269, "b": 4.291, "c": 11.053}, "sites": [["Sr", "2a", 0, 0, 0], ["Zn", "2a", 0, 0, 0.3833], ["Zn", "2b", 0, 0.5, 0.75], ["Ga", "2a", 0, 0, 0.6148], ["Al", "2b", 0, 0.5, 0.2507]], "relaxed_in": "r²SCAN", "starting_structure": "a calculated one from the Alexandria database"}, "ground_state": {"method": "r²SCAN", "program": "our DFT code", "energy_above_hull_meV_per_atom": 9, "magnetic_order": "none"}, "run_times": {"this_property": ["Our DFT code, r²SCAN single point with Bader charges (5 atoms, 864 k-points): 24 s on 4 vCPUs (AMD EPYC)."]}}